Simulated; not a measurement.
{"formula": "ScAg", "space_group": "Pm-3m", "property": "relaxed structure and ground state", "method": {"name": "optB88-vdW", "program": "VASP 6.6.1", "in_general": "The crystal is relaxed with density functional theory in VASP, a plane-wave PAW code, using optB88-vdW, a nonlocal van der Waals functional, with spin. DFT starts from a learned potential's guess (PET-MAD or PET-OMat) where that lies near the starting structure, and from the starting structure too where the guess goes far. A few collinear magnetic orders are tried wherever a moment survives, and the relaxation keeps the starting symmetry unless such an order lowers it. All this is at 0 K, for perfectly ordered crystals, without zero-point energy, spin–orbit coupling or a Hubbard U. VASP gives the energies, forces and stresses, and our own optimiser moves the atoms and the cell, with the stress corrected for the finite cutoff."}, "values": {"volume_Å3_per_atom": 19.92, "density_g_per_cm3": 6.37, "formation_energy_eV_per_atom": -0.325, "band_gap_eV": 0.0, "magnetic_order": "none"}, "structure": {"cell": {"a": 3.416}, "sites": [["Sc", "1a", 0, 0, 0], ["Ag", "1b", 0.5, 0.5, 0.5]], "relaxed_in": "optB88-vdW", "starting_structure": "a measured one from the Crystallography Open Database", "before_relaxation": {"space_group": "Pm-3m", "cell": {"a": 3.412}, "sites": [["Sc", "1a", 0, 0, 0], ["Ag", "1b", 0.5, 0.5, 0.5]]}}, "measured": ["Measured at an unlisted temperature: a = 3.412 Å (Transactions of the Metallurgical Society of AIME 224, 1082, 1962; COD 1509537). The relaxed volume is 0.3% larger."], "notes_on_the_results": {"notes": ["Relaxed ScAg: space group Pm-3m, 2 atoms in the primitive cell, 19.92 Å³ per atom, 6.37 g/cm³", "Neighbours: Sc has 8 Ag at 2.96 Å and 6 Sc at 3.42 Å. Ag has 8 Sc at 2.96 Å and 6 Ag at 3.42 Å.", "Formation energy: −0.325 eV per atom, from hcp Sc (space group P6_3/mmc) and fcc Ag (space group Fm-3m).", "Magnetism: no moments. No lower state came from starting with parallel spins.", "Band gap (optB88-vdW): none, so it is a metal. The density of states at the Fermi level, averaged over about 0.1 eV, is 0.74 per eV per atom."]}, "run_times": {"this_calculation": ["VASP, optB88-vdW single point, 3 runs (2 atoms, light settings): from 12 s (11×11×11 k-mesh) to 24 s (11×11×11 k-mesh, spin-polarised) on 16 vCPUs, summing to 51 s.", "The learned potential PET-OMat, finite-difference Hessian to precondition DFT's relaxation, 2 runs (2 atoms): 6 to 7 s each on 4 vCPUs (Intel Xeon).", "VASP, optB88-vdW relaxation, 2 runs (2 atoms, 3 steps): 40 s (1,024 k-points) and 46 s (2,916 k-points) on 16 vCPUs.", "VASP, optB88-vdW single point with band energies (2 atoms, 1,024 k-points, bands at 118 k-points): 22 s on 16 vCPUs (AMD EPYC).", "Together these used 43 vCPU-minutes."]}}